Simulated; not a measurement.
{"formula": "La2AuAl", "space_group": "P2_1/m", "property": "orbital make-up of the electronic states", "method": {"name": "r²SCAN, with Löwdin's projections of the states", "program": "our DFT code", "known_error": "In our tests on 61 crystals, our DFT code and VASP agreed within 0.05 eV on a centre and 1 point on a share nine times in ten, but another choice of orbitals often changes a share by 10 to 60% of itself, and typically moves a centre by 0.1 eV, or by 0.3 for an early metal's d and 0.7 for a metal's p."}, "notes": ["Our DFT code projects the states on free atoms' orbitals, made orthogonal by Löwdin's method, and our own script averages over energy, so counts and shares are approximate.", "A shell's centre is the mean energy of the middle 80% of its filled states, over all its element's atoms, and its marks are the means around their 10% and 90% points. Its count includes its share of the bonds, so a formally empty shell has one too.", "Energies are from the Fermi level, and states are counted down to −12 eV, or −17 for La 5d and Al 3p. A shell may have gaps between its marks, so its centre is a mean and needn't be a level. Weight in a distant band can pull a mark far out, and the centre too.", "Densities of states are of both spins, and are converged to about 5%, except beside narrow peaks and in dips. Those at the Fermi level are averaged over about 0.1 eV, so beside a steep edge they take in its tail.", "The rest of the states lies in shells that aren't named, such as most elements' outer s, or in no orbital, as between the atoms. Most metals' empty p shells aren't projected on, so their neighbours' counts and shares take in part of that weight.", "The d shell of La is wide enough to take in part of the neighbours' states, so its weight in the filled states and at the Fermi level can be too high.", "The f shell of La is empty in the free atom, so its count is mixed in from other states, and its weight in the filled states and at the Fermi level depends much on the projection.", "These states are calculated without spin–orbit coupling, which would split Au 5d."], "values": {"filled_shells": {"La 5d": {"electrons_per_atom": 2.2, "centre_eV": -1.58, "lower_mark_eV": -5.2, "upper_mark_eV": -0.2}, "La 4f": {"electrons_per_atom": 0.1, "centre_eV": -1.44, "lower_mark_eV": -5.2, "upper_mark_eV": -0.1}, "Au 5d": {"electrons_per_atom": 9.5, "centre_eV": -5.17, "lower_mark_eV": -5.7, "upper_mark_eV": -4.6}, "Al 3p": {"electrons_per_atom": 2.3, "centre_eV": -1.76, "lower_mark_eV": -5.2, "upper_mark_eV": -0.4}}, "states_at_the_fermi_level_per_eV_per_atom": 0.66, "mean_states_per_eV_per_atom_in_ranges_from_the_fermi_level": {"−1.5 to 0 eV": 0.85, "−0.3 to 0 eV": 0.83, "0 to 0.3 eV": 0.79, "0 to 1.5 eV": 1.04}, "shares_at_the_fermi_level_percent": {"La 5d": 60, "Al 3p": 19, "La 4f": 6, "Au 5d": 2, "the rest": 13}, "states_at_the_fermi_level_per_eV_per_atom_of_its_element": {"La 5d": 0.79, "La 4f": 0.083, "Au 5d": 0.062, "Al 3p": 0.5}}, "structure": {"cell": {"a": 5.779, "b": 4.532, "c": 8.87, "beta": 100.17}, "sites": [["La", "2e", 0.2156, 0.25, 0.4318], ["La", "2e", 0.7236, 0.25, 0.9201], ["Au", "2e", 0.1653, 0.25, 0.7893], ["Al", "2e", 0.6676, 0.25, 0.2773]], "relaxed_in": "r²SCAN", "starting_structure": "a calculated one from the Alexandria database"}, "ground_state": {"method": "r²SCAN", "program": "our DFT code", "energy_above_hull_meV_per_atom": 67, "magnetic_order": "none"}, "notes_on_the_results": {"notes": ["Within 1.5 eV of the Fermi level the density of states, per eV and atom and averaged over about 0.1 eV, is highest (1.33) at +0.75 eV. Within 1.5 eV of the Fermi level it is lowest (0.66) at +0.05 eV."]}, "run_times": {"this_property": ["Our DFT code, r²SCAN single point with density of states (8 atoms, 192 k-points, 1,440-point k-mesh for the density of states): 34 s on 16 vCPUs (Intel Xeon)."]}}